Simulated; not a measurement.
{"formula": "Ta3Mo(PO4)6", "space_group": "R3", "property": "refractive index and optical absorption", "method": {"name": "r²SCAN+U by independent particles, moved to HSE06's gap, without excitons, local fields, phonons or spin–orbit coupling", "program": "dft", "known_error": "We have no test on magnets, and in our tests on 54 other crystals with direct gaps over 1.2 eV, it missed the refractive index measured below the gap by 3% on average."}, "notes": ["In a magnet one shift for all transitions is crude, and those within an ion's own shell, which colour many such crystals, are missing.", "Spin–orbit coupling, which is left out, may change the gap and this spectrum.", "The onsets share the error of HSE06's gap. In our one test on a magnet of a 4d or 5d metal HSE06's gap was about 2 eV wider than the measured one, and in 44 magnetic insulators of 3d metals it missed by 0.7 eV on average.", "Coordinates of k are in the reciprocal axes of the conventional cell.", "The remaining notes are on the crystal's structure and ground state.", "The gap in r²SCAN+U may be too narrow, but a U on Mo or W can also open a gap in a crystal that is really a metal.", "r²SCAN+U can choose the wrong magnetic order, or give one to a crystal that really has none."], "caution": "Some of these results are doubtful; see the notes after them.", "values": {"refractive_index_at_long_wavelengths": 1.79, "electronic_permittivity": 3.22, "refractive_index_at_589_nm": 1.86, "refractive_index_at_589_nm_by_polarisation": {"across c": 1.86, "along c": 1.85}, "birefringence_at_long_wavelengths": 0.008, "birefringence_at_589_nm": 0.009, "abbe_number": null, "onset_of_direct_absorption_at_1_per_μm_eV": 2.56, "onset_above_band_gap_eV": 0.05, "onset_of_direct_absorption_at_10_per_μm_eV": 4.57, "direct_absorption_at_589_nm_per_μm": 0, "efficiency_of_an_ideal_solar_cell_0.5_μm_thick_by_direct_absorption_percent": 9.1}, "structure": {"cell": {"a": 8.672, "c": 22.375}, "sites": [["Ta", "3a", 0, 0, 0], ["Ta", "3a", 0, 0, 0.215], ["Ta", "3a", 0, 0, 0.4984], ["Mo", "3a", 0, 0, 0.7141], ["P", "9b", -0.0019, 0.2821, 0.6079], ["P", "9b", 0.0044, 0.7206, 0.1066], ["O", "9b", 0.0513, 0.8473, 0.0526], ["O", "9b", 0.0593, 0.8379, 0.7677], ["O", "9b", 0.0214, 0.195, 0.5511], ["O", "9b", -0.0043, 0.1867, 0.2621], ["O", "9b", 0.1491, 0.6601, 0.8298], ["O", "9b", 0.1727, 0.4445, 0.3273], ["O", "9b", 0.1604, 0.684, 0.1145], ["O", "9b", 0.1764, 0.4571, 0.6186]], "relaxed_in": "r²SCAN+U (U = 2.7 eV on Mo)", "starting_structure": "a guess, made by putting other elements into a known structure and scaling its cell"}, "ground_state": {"method": "r²SCAN+U", "program": "dft", "energy_above_hull_meV_per_atom": 0, "magnetic_order": "ferromagnetic", "kind_of_order_is_decided_in_this_method": false}, "notes_on_the_results": {"notes": ["Every transition is moved up by 0.02 eV, which makes the least direct gap 2.52 eV, as in HSE06. That is also its band gap, to within 0.02 eV.", "The transition across r²SCAN+U's least direct gap, at the zone-boundary point k = (0, 0, 1.5), is forbidden or nearly so: its Kane energy 2|p|²/m is under 0.01 eV. The first transition at that point whose mean Kane energy is 1 eV or more lies 2.06 eV higher.", "Up to 10 eV, the mean ε₂, smoothed by 0.1 eV, has peaks of 0.49 at 2.9 eV, 3.4 at 5.3 eV and 2.2 at 7.1 eV.", "The mean index rises by 0.1329 from 656 to 486 nm, for an Abbe number of 6.5, which doesn't count, since the crystal absorbs at or near those wavelengths.", "Sunlight (AM1.5G) offers 6.0 mA/cm² above the band gap of 2.51 eV, of which a film 500 nm thick on a mirror, with no reflection at its front, absorbs 4.5. With only the radiative loss of a perfect absorber with that gap, a film's efficiency would be 9.1%.", "HSE06 can hold up moments and open a false gap in a compound of a 4d or 5d metal that is really a metal, as many ruthenates and molybdates are.", "The remaining notes are on the crystal's structure and ground state.", "The magnetic order is undecided, since the lowest states are too close to rank with confidence. The spins lie 8.7 Å or more apart and hardly couple, so they would be paramagnetic at all but the lowest temperatures."]}, "run_times": {"this_property": ["HSE06 single point with band energies (34 atoms, 16 k-points, bands at 3 k-points, spin-polarised): 2.1 min on 16 vCPUs (AMD EPYC).", "PBEsol+U single point (34 atoms, 9 k-points, spin-polarised): 19 s on 4 vCPUs (AMD EPYC).", "HSE06 single point (34 atoms, 16 k-points, spin-polarised): 51 s on 16 vCPUs (AMD EPYC).", "r²SCAN+U single point with independent-particle optics (34 atoms, 98 k-points, 238 bands, k·p interpolation between the k-points, spin-polarised): 1.9 min on 16 vCPUs (AMD EPYC).", "r²SCAN+U single point with independent-particle optics (34 atoms, 98 k-points, 1 k-point for the optics, 69 empty bands, spin-polarised): 85 s on 16 vCPUs (AMD EPYC).", "Together these used 1.7 vCPU-hours."]}}